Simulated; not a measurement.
{"formula": "Ba2LaInSe4", "space_group": "P2/m", "property": "electric field gradients and quadrupole couplings", "method": {"name": "r²SCAN+rVV10", "program": "dft", "known_error": "In our tests on 74 crystals, 83 quadrupole couplings of various elements lay typically 10% from the measured ones, and within 25% four times in five, though small ones can be far off."}, "notes": ["The gradients are for atoms at rest. Vzz is the tensor's principal value of largest size. A coupling is the size of eQVzz/h, for the isotope's tabulated quadrupole moment Q (Stone, IAEA, INDC(NDS)-0833, 2021). A site's number counts its element's sites in the structure's order.", "Spin–orbit coupling is left out, which can move the gradients at and beside In. In our tests it moved some heavy elements' by next to nothing, and Bi's in Bi₂Se₃ by over half."], "caution": "Some of these results are doubtful; see the notes after them.", "structure": {"cell": {"a": 7.658, "b": 4.544, "c": 8.048, "beta": 108.99}, "sites": [["Ba", "1a", 0, 0, 0], ["Ba", "1f", 0, 0.5, 0.5], ["La", "1e", 0.5, 0.5, 0], ["In", "1g", 0.5, 0, 0.5], ["Se", "2m", 0.2703, 0, 0.7685], ["Se", "2n", 0.264, 0.5, 0.2341]], "relaxed_in": "r²SCAN+rVV10", "starting_structure": "a calculated one from the Alexandria database"}, "values": {"sites": {"Ba1": {"Vzz_1e21_V_per_m2": 3.06, "asymmetry": 0.54, "isotope": "137Ba", "quadrupole_coupling_size_MHz": 17.5, "highest_NQR_line_MHz": 9.15}, "Ba2": {"Vzz_1e21_V_per_m2": 2.51, "asymmetry": 0.94, "isotope": "137Ba", "quadrupole_coupling_size_MHz": 14.3, "highest_NQR_line_MHz": 8.14}, "La": {"Vzz_1e21_V_per_m2": -7.26, "asymmetry": 0.59, "isotope": "139La", "quadrupole_coupling_size_MHz": 36.2, "highest_NQR_line_MHz": 7.47}, "In": {"Vzz_1e21_V_per_m2": 0.81, "asymmetry": 0.72, "Vzz_axis": "at 21° to its shortest bond (to Se)", "isotope": "115In", "quadrupole_coupling_size_MHz": 15.1, "highest_NQR_line_MHz": 2.41}, "Se1": {"Vzz_1e21_V_per_m2": -1.97, "asymmetry": 0.05}, "Se2": {"Vzz_1e21_V_per_m2": 1.85, "asymmetry": 0.46}}}, "ground_state": {"method": "r²SCAN+rVV10", "program": "dft", "energy_above_hull_meV_per_atom": 115, "magnetic_order": "none"}, "notes_on_the_results": {"notes": ["By Löwdin's projections, In's p orbital along the axis of Vzz holds 0.36 electrons, and the two across it 0.37 each on average. These counts move charge from anions to cations, so they compare only between sites with like neighbours, and to about 0.03 electron. In our tests an imbalance of under 0.2 electron followed the gradient poorly.", "Where the asymmetry is near 1, Vzz's sign and axis say little.", "The remaining notes are on the crystal's structure and ground state.", "In r²SCAN+rVV10, a gap as narrow as this crystal's is often half the real one, or less."]}, "run_times": {"this_property": ["r²SCAN+rVV10 single point with electric field gradients (8 atoms, 144 k-points): 28 s on 4 vCPUs (AMD EPYC).", "r²SCAN+rVV10 single point (8 atoms, 144 k-points): 35 s on 4 vCPUs (AMD EPYC).", "Together these used 4.2 vCPU-minutes."]}}